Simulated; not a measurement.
{"formula": "AgMgCl4", "space_group": "P2_1/c", "property": "altermagnetism and spin splitting", "method": {"name": "r²SCAN+rVV10", "program": "dft", "known_error": "Its classing of a given order agreed with a second analysis for all 137 antiferromagnets in our tests, so it is as sure as the calculated order and structure."}, "notes": ["The remaining notes are on the crystal's structure and ground state.", "Without a U, the gap in r²SCAN+rVV10 of a compound with moments on an open d shell can be several times too narrow.", "r²SCAN+rVV10 can choose the wrong magnetic order, or give one to a crystal that really has none."], "values": {"is_altermagnet": false, "largest_spin_moment_within_a_sphere_μB": 0.37, "best_other_order_less_best_altermagnet_meV_per_magnetic_atom": -7.5}, "structure": {"cell": {"a": 6.329, "b": 3.728, "c": 13.366, "beta": 119.97}, "sites": [["Ag", "2a", 0, 0, 0], ["Mg", "2d", 0.5, 0, 0.5], ["Cl", "4e", 0.0546, 0.0674, 0.3741], ["Cl", "4e", 0.4569, 0.501, 0.6179]], "relaxed_in": "r²SCAN+rVV10", "starting_structure": "a calculated one from the Alexandria database"}, "ground_state": {"method": "r²SCAN+rVV10", "program": "dft", "energy_above_hull_meV_per_atom": 27, "magnetic_order": "antiferromagnetic"}, "notes_on_the_results": {"notes": ["In the calculated order, spins are parallel out to 3.73 Å, and opposed in all of the Ag–Ag pairs at 6.33 Å and in all at 6.78 Å. The real crystal's pattern can be another.", "It isn't an altermagnet, since a translation takes one spin's atoms to the other's, which makes the two spins' bands the same at every k-point. Of the orders that were searched, the best altermagnet lies 7.5 meV per Ag higher. That compares the best order of each sort on the structure and k-points of the search's rougher runs, and so leaves out what each gains by relaxing."]}}